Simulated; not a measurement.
{"material": "amorphous In₅₆Ga₂₄Zn₂₀ oxide", "nominal_atomic_percent": {"Ga": 10.0, "In": 23.33, "O": 58.33, "Zn": 8.33}, "how_its_cells_were_made": "The learned potential PET-MAD-S 1.6 cooled 6 melts of about 100 atoms (starting temperature 3100 to 3700 K) at 73 to 240 K/ps, with its pressure corrected to DFT's, to 45% of their starting temperature, and then to 300 K in a few ps. VASP, in r²SCAN+rVV10 without spin, then relaxed each glass's atoms and volume at 0 K. Springs kept the hot anions from pairing. So fast a quench leaves more disorder than a real glass has, and the composition may really crystallise or unmix.", "cell": "Number 1 of 6. One cell's values scatter about the glass's.", "atoms_in_the_cell": {"Ga": 10, "In": 24, "O": 59, "Zn": 8}, "structure": {"method": "A learned potential's quench, last relaxed in r²SCAN+rVV10 by our DFT code.", "cubic_cell_side_angstrom": 10.784, "positions_angstrom": {"Ga": [[5.1, 5.47, 6.03], [9.06, 2.41, 4.5], [10.4, 0.64, 1.26], [4.54, 10.32, 3.8], [9.38, 6.58, 3.24], [1.09, 0.72, 4.28], [2.73, 0.72, 9.58], [6.62, 4.11, 10.24], [9.43, 8.91, 9.88], [8.54, 2.83, 7.67]], "In": [[6.74, 10.59, 6.43], [6.33, 4.91, 2.65], [4.49, 1.75, 1.55], [6.33, 7.28, 8.45], [0.82, 6.07, 5.76], [6.28, 9.07, 1.23], [5.29, 2.47, 7.85], [8.77, 10.02, 3.99], [0.77, 6.5, 0.51], [10.06, 8.75, 6.46], [6.55, 7.79, 4.68], [1.99, 3.28, 0.79], [1.28, 2.94, 7.75], [3.21, 5.22, 8.56], [7.41, 1.73, 1.76], [3.38, 8.05, 5.93], [2.87, 6.25, 3.14], [3.48, 3.19, 4.69], [7.11, 0.39, 9.67], [9.51, 3.41, 10.53], [9.82, 5.97, 8.62], [4.53, 6.57, 0.33], [2.41, 9.74, 1.23], [3.18, 0.44, 6.6]], "O": [[4.25, 6.71, 7.38], [2.8, 10.67, 4.55], [10.65, 10.43, 5.18], [0.92, 10.58, 2.53], [4.23, 4.06, 7.0], [10.71, 10.33, 10.62], [0.05, 7.68, 9.66], [6.36, 9.57, 8.21], [7.79, 3.11, 3.34], [6.41, 6.87, 1.45], [3.23, 9.36, 7.45], [8.17, 4.24, 8.8], [6.73, 6.29, 6.51], [1.28, 4.97, 7.5], [5.46, 5.42, 9.57], [7.98, 9.54, 0.01], [8.22, 7.17, 9.39], [10.28, 5.31, 4.23], [2.69, 9.63, 9.98], [0.02, 4.91, 10.08], [7.94, 4.6, 0.67], [7.0, 9.18, 3.17], [5.96, 2.52, 9.72], [0.05, 2.28, 4.04], [9.64, 6.54, 6.65], [8.5, 1.62, 10.74], [9.89, 8.16, 4.06], [9.02, 0.59, 2.46], [5.28, 8.26, 10.19], [5.97, 0.39, 0.72], [7.66, 6.11, 3.89], [5.41, 1.09, 3.31], [4.23, 0.79, 8.55], [1.95, 7.55, 4.51], [2.76, 1.15, 0.55], [1.16, 7.86, 6.98], [4.24, 9.43, 2.21], [2.65, 6.6, 10.04], [9.48, 9.78, 8.21], [5.15, 9.4, 5.3], [5.42, 4.09, 4.59], [1.8, 7.82, 1.84], [7.36, 1.41, 7.77], [9.67, 6.88, 1.48], [1.54, 0.87, 8.21], [7.91, 0.99, 5.01], [0.13, 2.4, 0.98], [2.12, 2.12, 5.9], [5.12, 1.41, 6.03], [1.43, 4.98, 1.87], [2.61, 3.34, 9.51], [2.21, 4.83, 4.61], [5.89, 3.26, 1.38], [7.99, 9.01, 5.78], [8.77, 3.51, 6.0], [4.25, 5.36, 1.96], [2.92, 2.63, 2.73], [10.15, 2.37, 8.47], [4.63, 6.73, 4.65]], "Zn": [[1.8, 8.28, 8.8], [6.32, 2.27, 4.59], [4.5, 9.51, 8.92], [0.72, 3.99, 3.43], [8.37, 5.39, 5.67], [0.82, 8.71, 3.4], [8.06, 6.57, 0.47], [10.51, 0.47, 8.86]]}}, "density": {"method": "The volume that VASP's r²SCAN+rVV10 gave after the learned potential's quench.", "known_error": "It was 4% from the measured density (root mean square) in 45 oxide glasses and dense films.", "g_per_cm3": 6.52}, "thermal_conductivity": {"method": "Calculated by the harmonic theory of Allen and Feldman, in r²SCAN+rVV10 without spin, by our plane-wave PAW DFT code. That relaxed the cell's atoms again at its volume, to 0.003 eV/Å, and found its force constants by perturbation theory, at 500 eV and Γ. They were interpolated to 4×4×4 wavevectors, with the long-ranged forces of the Born charges. A mode's diffusivity sums its couplings to the others by the heat flux, and we gave that sum's delta function a Gaussian's standard deviation of 0.99 meV, which is four spacings of the lower half of the modes. The modes have Bose–Einstein statistics, and the structure is frozen at every temperature. Anharmonicity, the long free paths of sound waves, any electrons' heat and a film's interfaces are left out.", "known_error": "It usually reads low, and it failed its check on films. For about 55 bulk oxide glasses at room temperature, it gave a median 0.8 of the measured value, and 0.65 to 1.1 for eight in ten. About a quarter of those were measured as diffusivities, which we multiplied by our own heat capacities. For 19 oxide and nitride films the median was 0.8 too, but that range was 0.5 to 1.6, and it predicted the changes between one laboratory's films no better than assuming none. In–Zn and In–Ga–Zn oxides read 0.45 to 0.75, and no oxide of Hf or Zr could be checked. Other temperatures are nearly unchecked, and the cold values can be much lower still, as Si₃N₄'s was at 100 K.", "cautions": ["Some of these results are doubtful; see the notes after them."], "at_300_k_w_per_m_k": 0.841, "along_x_y_and_z_at_300_k_w_per_m_k": [0.806, 0.844, 0.872], "by_temperature_w_per_m_k": {"100 K": 0.482, "150 K": 0.63, "200 K": 0.729, "250 K": 0.795, "300 K": 0.841, "400 K": 0.895, "500 K": 0.925, "600 K": 0.942}, "notes_on_the_results": {"cautions": ["In this cell, the Bragg reflections are near or over our limit for a glass, so there may be some crystalline order.", "In this cell, some interpolated modes away from Γ are imaginary, and are left out."]}}, "dielectric_response": {"method": "Perturbation theory in r²SCAN+rVV10 by our DFT code, on a shifted 2×2×2 mesh, with the ions' part from the harmonic modes at Γ. One soft mode can dominate that part in a cell.", "known_error": "These weren't themselves checked against measurements. In 356 oxide cells both constants were a median 2% above those of a method in VASP, whose static constant erred by about 25% against measured oxides. That one was 1.6 to 1.8 times too high for five of nine films with much La or Zr, and only 0.4 to 0.6 of the four highest measured constants, those of Nb₂O₅, SrTa₂O₆, LaLuO₃ and a bismuth borate.", "electronic_dielectric_constant": 4.39, "static_dielectric_constant": 29.0, "mean_born_charges_e": {"Ga": 2.96, "In": 3.27, "O": -2.13, "Zn": 2.18}}, "notes_on_the_results": {"remarks": ["2 of the 6 melts showed Bragg peaks at first, and ended amorphous only when cooled again, faster."]}, "run_times": ["r²SCAN+rVV10 relaxation, perturbation theory with a field and Allen–Feldman sums in our DFT code (101 atoms): 728 s on 16 vCPUs (AMD EPYC)."]}